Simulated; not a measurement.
{"formula": "MnN2F2", "space_group": "C2/m", "property": "orbital make-up of the electronic states", "method": {"name": "r²SCAN+rVV10, with Löwdin's projections of the states", "program": "our DFT code", "known_error": "In our tests on 61 crystals, our DFT code and VASP agreed within 0.05 eV on a centre and 1 point on a share nine times in ten, but another choice of orbitals often changes a share by 10 to 60% of itself, and typically moves a centre by 0.1 eV, or by 0.3 for an early metal's d and 0.7 for a metal's p."}, "notes": ["Our DFT code projects the states on free atoms' orbitals, made orthogonal by Löwdin's method, and our own script averages over energy, so counts and shares are approximate.", "A shell's centre is the mean energy of the middle 80% of its filled states, over all its element's atoms, and its marks are the means around their 10% and 90% points. Its count includes its share of the bonds, so a formally empty shell has one too.", "What a shell has below the lowest energy that is counted, as in the 2s bands of N, O and F, is left out, so its count can be short.", "Energies are from the valence-band top, and states are counted down to −12 eV. A shell may have gaps between its marks, so its centre is a mean and needn't be a level. Weight in a distant band can pull a mark far out, and the centre too.", "The shares of the highest filled and the lowest empty state are means over any states that are degenerate with them. Those within 0.3 eV can differ, since a flatter band nearby can outweigh that state.", "The rest of the states lies in shells that aren't named, such as most elements' outer s, or in no orbital, as between the atoms. Most metals' empty p shells aren't projected on, so their neighbours' counts and shares take in part of that weight.", "The remaining notes are on the crystal's structure and ground state.", "Without a U, the gap in r²SCAN+rVV10 of a compound with moments on an open d shell can be several times too narrow.", "r²SCAN+rVV10 can choose the wrong magnetic order, or give one to a crystal that really has none."], "caution": "The crystal's structure or ground state is in some doubt; see the notes after the results.", "structure": {"cell": {"a": 5.784, "b": 3.336, "c": 7.535, "beta": 93.8}, "sites": [["Mn", "2a", 0, 0, 0], ["N", "4i", 0.0194, 0, 0.43], ["F", "4i", 0.3229, 0, 0.8776]], "relaxed_in": "r²SCAN+rVV10", "starting_structure": "a calculated one from the Alexandria database"}, "values": {"filled_shells": {"Mn 3d": {"electrons_per_atom": 5.2, "centre_eV": -1.72, "lower_mark_eV": -5.3, "upper_mark_eV": -0.3}, "N 2p": {"electrons_per_atom": 3.0, "centre_eV": -6.68, "lower_mark_eV": -8.6, "upper_mark_eV": -5.3}, "F 2p": {"electrons_per_atom": 5.7, "centre_eV": -5.24, "lower_mark_eV": -6.4, "upper_mark_eV": -3.6}}, "shares_within_0.3_eV_of_the_valence_band_top_percent": {"Mn 3d": 73, "F 2p": 26, "the rest": 1}, "shares_within_0.3_eV_of_the_conduction_band_bottom_percent": {"N 2p": 93, "Mn 3d": 1, "F 2p": 1, "the rest": 5}, "shares_of_the_highest_filled_state_percent": {"Mn 3d": 71, "F 2p": 28, "the rest": 1}, "shares_of_the_lowest_empty_state_percent": {"N 2p": 94, "F 2p": 1, "the rest": 6}, "other_spins_edge_below_the_valence_band_top_eV": 3.87, "other_spins_edge_above_the_conduction_band_bottom_eV": 0.01, "top_and_bottom_have_opposite_spins": false}, "ground_state": {"method": "r²SCAN+rVV10", "program": "our DFT code", "energy_above_hull_meV_per_atom": 70, "magnetic_order": "ferromagnetic", "kind_of_order_is_decided_in_this_method": false}, "notes_on_the_results": {"notes": ["The remaining notes are on the crystal's structure and ground state.", "The magnetic order is undecided, since the lowest states are too close to rank with confidence."]}, "run_times": {"this_property": ["Our DFT code, r²SCAN+rVV10 single point with density of states (5 atoms, 324 k-points, 2,888-point k-mesh for the density of states, spin-polarised): 21 s on 16 vCPUs (AMD EPYC)."]}}